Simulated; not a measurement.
{"formula": "YHf2Cu6", "space_group": "P6/mmm", "property": "relaxed structure and formation energy", "method": {"name": "r²SCAN", "program": "dft", "known_error": "On alloys and other crystals with few anions or none in our tests, it missed measured formation enthalpies by 0.05 eV per atom and volumes by 1.5% on average. Its competing phases and elements may have used any of our builds. Put on one zero, their energies agreed within 0.13 meV per atom in nine of ten, but about one magnetic run in fifty ended in another state."}, "notes": ["A learned potential took the relaxation's first steps, and DFT finished it. No distortion of lower symmetry was looked for, except any that an order of spins or orbitals brings, so the crystal may be unstable against one.", "The values with spin–orbit coupling rest on a further run, with no atom moved. All the others leave it out.", "The hull is built from a list of measured and predicted phases of these elements, in the same method. Most of those were relaxed by a learned potential and then loosely by DFT, which in a few left the potential's cell as it was.", "In our tests the cohesive energies of 22 transition metals missed by 0.4 eV per atom on average, and a compound carries its elements' errors in proportion.", "The states at the Fermi level are averaged over about 0.1 eV.", "The formation energy is relative to hcp Y (ferromagnetic in r²SCAN, unlike the real metal; the moments lower that metal by about 40 meV per Y atom), hcp Hf and fcc Cu.", "Our list of phases has no other structure of this formula, so none was compared."], "values": {"formation_energy_eV_per_atom": -0.12, "energy_above_hull_meV_per_atom": 82, "cohesive_energy_eV_per_atom": 4.59, "band_gap_eV": 0.0, "states_at_fermi_level_per_eV_per_atom": 0.59, "unenhanced_sommerfeld_coefficient_mJ_per_K2_per_mol_of_atoms": 1.4, "density_g_per_cm3": 9.72, "volume_Å3_per_atom": 15.71, "magnetic_order": "none", "formation_energy_with_spin_orbit_eV_per_atom": -0.121, "band_gap_with_spin_orbit_eV": 0.0, "states_at_fermi_level_with_spin_orbit_per_eV_per_atom": 0.6, "dimensions_of_bonding": 3, "is_polar": false, "nearest_neighbours_Å": {"Cu–Cu": 2.38, "Hf–Cu": 2.86, "Y–Cu": 2.9}, "neighbours": {"Y": "12 Cu at 2.90 Å and 2 Y at 3.04 Å", "Hf": "12 Cu at 2.86 Å and 2 Hf at 3.04 Å", "Cu": "5 Cu (1 at 2.38, 2 at 2.47 and 2 at 3.04 Å), 4 Hf at 2.86 Å and 2 Y at 2.90 Å"}, "lowest_mixture_of_other_formulas": [{"formula": "Hf7Cu10", "space_group": "Cmce", "share_of_atoms": 0.54, "formation_energy_eV_per_atom": -0.19, "structure_is_from": "the Materials Project"}, {"formula": "YCu5", "space_group": "P6/mmm", "share_of_atoms": 0.254, "formation_energy_eV_per_atom": -0.194, "structure_is_from": "the Materials Project"}, {"formula": "YCu2", "space_group": "Imma", "share_of_atoms": 0.206, "formation_energy_eV_per_atom": -0.244, "structure_is_from": "the Materials Project"}], "energy_above_that_mixture_meV_per_atom": 82}, "structure": {"cell": {"a": 7.325, "c": 3.042}, "sites": [["Y", "1a", 0, 0, 0], ["Hf", "2c", "1/3", "2/3", 0], ["Cu", "6k", 0.3378, 0, 0.5]], "relaxed_in": "r²SCAN", "before_relaxation": {"source": "a calculated one from the Alexandria database", "space_group": "P6/mmm", "cell": {"a": 7.397, "c": 3.058}, "sites": [["Y", "1a", 0, 0, 0], ["Hf", "2c", "1/3", "2/3", 0], ["Cu", "6k", 0.3378, 0, 0.5]]}}, "notes_on_the_results": {"notes": ["No lower state came from starting with parallel or opposed spins."]}, "run_times": {"relaxation_and_ground_state": ["The learned potential PET-MAD, first guess at the structure, which DFT may not use (9 atoms): 9 s on 4 vCPUs (AMD EPYC).", "r²SCAN single point, 10 runs: from 11 s (9 atoms, 300 k-points, light settings) to 40 s (18 atoms, 150 k-points, spin-polarised, light settings) on 4 vCPUs, summing to 3.6 min.", "r²SCAN single point (18 atoms, 216 k-points, spin-polarised, light settings): 25 s on 16 vCPUs (Intel Xeon).", "r²SCAN relaxation (9 atoms, 300 k-points, 5 steps): 21 s on 4 vCPUs (Intel Xeon).", "r²SCAN relaxation (9 atoms, 784 k-points, 5 steps): 14 s on 16 vCPUs (Intel Xeon).", "r²SCAN single point with band energies (9 atoms, 351 k-points, bands at 156 k-points): 13 s on 16 vCPUs (Intel Xeon).", "r²SCAN single point with density of states (9 atoms, 160 k-points, 1,280-point k-mesh for the density of states): 17 s on 4 vCPUs (AMD EPYC).", "r²SCAN+SOC single point with density of states (9 atoms, 160 k-points, 1,280-point k-mesh for the density of states): 20 s on 16 vCPUs (Intel Xeon).", "Together these used 37 vCPU-minutes."]}}